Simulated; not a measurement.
{"formula": "AgIn3As2S2", "space_group": "P-4m2", "property": "Seebeck coefficient against doping and temperature", "of": {"carriers": "holes"}, "method": {"name": "Boltzmann equation at a constant relaxation time, on HSE06's bands with spin–orbit coupling", "program": "The DFT code and BoltzTraP2 26.3.1", "known_error": "In our tests on 16 doped crystals with gaps under 1 eV in r²SCAN, it missed 66 measured coefficients by 20 μV/K in the median, and nine in ten by under 70. Our tests had bands that were fitted to HSE06's levels at fewer k-points. Our checks add no k-points between the lines that a note describes, so a value can occasionally be off by several times what they show, above all where many bands cross near an edge, as in a supercell."}, "notes": ["Each mass is that of one parabolic band with as many holes and the same conductivity or Seebeck coefficient. Those are of the holes alone, and count the undoped crystal's own among them.", "The values without an axis are for grains of all orientations side by side.", "While one sign of carrier conducts, the coefficient depends on how the relaxation time changes with energy, and not on its length. The second set of values has scattering in proportion to the density of states, which in doped crystals missed measurements by more, nearly always falling short, and sometimes had the wrong sign.", "The highest power factor is sought among the dopings of 10¹⁷ to 10²¹ per cm³ that give the coefficient the carriers' own sign, and leave the Fermi level within 0.5 eV of the gap.", "Doping only moves the Fermi level in the static crystal's bands, which is crude at 10²¹ per cm³. Phonon drag and polarons are left out, and whether the crystal can be so doped or so heated isn't calculated.", "The remaining notes are on the crystal's structure and ground state.", "r²SCAN+rVV10 puts Cu's and Ag's filled d levels too high, so such a compound's gap is typically 0.6 to 1.1 eV too narrow, and can close."], "caution": "Some of these results are doubtful; see the notes after them.", "values": {"net_doping_per_cm3": [1e+18, 1e+19, 1e+20, 1e+21], "seebeck_coefficient_microvolt_per_K": {"300 K": [460, 280, 139, 47], "600 K": [603, 410, 228, 91], "900 K": [172, 470, 288, 127]}, "seebeck_coefficient_with_scattering_by_density_of_states_microvolt_per_K": {"300 K": [310, 136, 59, 19], "600 K": [380, 277, 122, 52], "900 K": [-426, 89, 183, 82]}, "seebeck_coefficient_by_axis_microvolt_per_K": {"a": {"300 K": [456, 277, 142, 51], "600 K": [607, 414, 233, 95], "900 K": [213, 476, 293, 130]}, "c": {"300 K": [479, 291, 132, 23], "600 K": [587, 395, 208, 71], "900 K": [37, 443, 265, 114]}}, "conductivity_over_relaxation_time_1e18_per_ohm_m_s": {"300 K": [0.046, 0.44, 3.8, 25], "600 K": [0.036, 0.35, 3.3, 25], "900 K": [0.056, 0.3, 2.9, 24]}, "conductivity_over_relaxation_time_by_axis_1e18_per_ohm_m_s": {"a": {"300 K": [0.055, 0.51, 4.4, 32], "600 K": [0.042, 0.42, 3.9, 31], "900 K": [0.065, 0.37, 3.5, 30]}, "c": {"300 K": [0.029, 0.28, 2.6, 12], "600 K": [0.022, 0.22, 2.0, 12], "900 K": [0.039, 0.17, 1.6, 11]}}, "undoped_seebeck_coefficient_microvolt_per_K": {"600 K": -444, "900 K": -296}, "undoped_seebeck_coefficient_with_scattering_by_density_of_states_microvolt_per_K": {"600 K": -548, "900 K": -351}, "undoped_seebeck_coefficient_by_axis_microvolt_per_K": {"a": {"600 K": -426, "900 K": -279}, "c": {"600 K": -490, "900 K": -340}}, "undoped_conductivity_over_relaxation_time_1e18_per_ohm_m_s": {"600 K": 0.0052, "900 K": 0.089}, "undoped_conductivity_over_relaxation_time_by_axis_1e18_per_ohm_m_s": {"a": {"600 K": 0.0057, "900 K": 0.096}, "c": {"600 K": 0.0044, "900 K": 0.074}}, "undoped_carriers_of_each_sign_per_cm3": {"600 K": 1.6e+16, "900 K": 3.2e+17}, "fermi_level_below_the_valence_band_top_eV": {"300 K": [-0.06, 0.01, 0.09, 0.26], "600 K": [-0.21, -0.09, 0.05, 0.25], "900 K": [-0.38, -0.2, -0.02, 0.23]}, "conductivity_mass_in_electron_masses": {"300 K": [0.61, 0.65, 0.74, 1.1], "600 K": [0.79, 0.8, 0.85, 1.1], "900 K": [0.94, 0.94, 0.97, 1.2]}, "seebeck_mass_in_electron_masses": {"300 K": [0.77, 0.87, 1.2, 1.6], "600 K": [1.2, 1.2, 1.3, 1.6], "900 K": [1.4, 1.4, 1.4, 1.6]}, "highest_power_factor_over_relaxation_time_1e10_W_per_m_K2_s": {"300 K": 7.8, "600 K": 22, "900 K": 39}, "doping_at_that_power_factor_per_cm3": {"300 K": 2e+20, "600 K": 4e+20, "900 K": 9e+20}, "seebeck_coefficient_at_that_power_factor_microvolt_per_K": {"300 K": 109, "600 K": 131, "900 K": 136}, "gap_of_these_bands_eV": 0.66}, "structure": {"cell": {"a": 4.205, "c": 11.831}, "sites": [["Ag", "1a", 0, 0, 0], ["In", "1d", 0, 0, 0.5], ["In", "2f", 0.5, 0.5, 0.2386], ["As", "2g", 0, 0.5, 0.3689], ["S", "2g", 0, 0.5, 0.8788]], "relaxed_in": "r²SCAN+rVV10", "starting_structure": "a calculated one, made by putting other elements into a structure from the Materials Project or the Crystallography Open Database and relaxing it with the learned potential PET-OMat"}, "ground_state": {"method": "r²SCAN+rVV10", "program": "dft", "energy_above_hull_meV_per_atom": 42, "magnetic_order": "none"}, "notes_on_the_results": {"notes": ["HSE06's levels were calculated at every k-point. A rough fit to them, from r²SCAN's bands, served only to choose the first of those k-points.", "The bands have a gap of 0.66 eV, against a gap of 0.19 eV in r²SCAN with spin–orbit coupling. HSE06 was made self-consistent on a thin k-mesh, which can widen a narrow gap by about 0.05 eV.", "Within 0.3 eV of their top, the valence bands have maxima at Γ (one valley), at Γ (one valley, 0.08 eV lower) and at Γ (one valley, 0.28 eV lower).", "The sums count the calculated bands' states within 1.2 eV of the band edges, with BoltzTraP2's limit on the Fermi function's argument (fd._FD_XMAX) set to 60. For the second set, our script finds the mean squared velocity at each energy in bins of 0.005 meV, on up to eight randomly shifted k-meshes.", "BoltzTraP2 interpolated the bands from 423 k-points that symmetry leaves distinct, and misses further points near the edges by about 1 meV. The crystal's lattice planes lie up to 11.8 Å apart, so each k-point near a band edge was put on a line of 16 across the zone, at right angles to those planes. As a check, the sums were repeated with lines of half as many, and with a Fourier series that is smoother from one line to the next, each time with other random shifts. That changes the given tables of Seebeck coefficients and conductivities by 3% or less, with a coefficient's size taken as at least 86 μV/K and at most 500.", "The undoped crystal's own electrons and holes change the coefficient by 10 μV/K or more up to 10¹⁹ per cm³ at 900 K, and the second set's often at heavier doping and lower temperature too. Those values hang on the gap, and on giving electrons and holes the same relaxation time.", "The undoped values hang on the gap, and the coefficient above all on the assumption that electrons and holes have the same relaxation time. At 600 K they hold only for a perfect crystal, since a real one's defects can outnumber so few carriers. At 300 K so few carriers cross the gap that they aren't given."]}, "run_times": {"this_property": ["r²SCAN single point, 2 runs (8 atoms): 10 s (50 k-points) and 14 s (196 k-points) on 4 vCPUs (Intel Xeon 6975P-C).", "r²SCAN single point with band energies, 3 runs (8 atoms, 128 k-points): from 10 s (bands at 3 k-points) to 13 s (bands at 85 k-points) on 4 vCPUs, summing to 33 s.", "r²SCAN+SOC single point with band energies, 4 runs (8 atoms, 100 k-points): from 13 s (bands at 16 k-points) to 28 s (bands at 65 k-points) on 16 vCPUs (AMD EPYC), summing to 82 s.", "r²SCAN+SOC single point with band energies (8 atoms, 100 k-points, bands at 6 k-points): 41 s on 4 vCPUs (AMD EPYC).", "Gaussian-process model of a hybrid's correction to the bands, 3 runs: 1 to 2 s each on 4 vCPUs (Intel Xeon), summing to 4 s.", "HSE06+SOC single point with band energies, 5 runs (8 atoms, 16 k-points, light settings): from 3.6 min (bands at 19 k-points) to 27 min (bands at 153 k-points) on 16 vCPUs, summing to 72 min.", "BoltzTraP2, band interpolation and Boltzmann transport, 3 runs (8 atoms, 12 bands): from 25 s (423 irreducible k-points) to 33 s (268 irreducible k-points) on 4 vCPUs (Intel Xeon), summing to 86 s.", "BoltzTraP2, band interpolation and search for valleys (8 atoms, 12 bands, 117 irreducible k-points): 8 s on 4 vCPUs (Intel Xeon).", "Together these used 20 vCPU-hours."]}}